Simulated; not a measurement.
{"formula": "AgBiF5", "space_group": "C2/c", "property": "magnetic ordering temperature, exchange couplings and magnons", "method": {"name": "r²SCAN fit to collinear orders' energies, with a classical Monte Carlo", "program": "The DFT code and UppASD 6.0.2", "known_error": "Our tests had too few crystals with such spins to give its error."}, "notes": ["These values belong to the calculated collinear order, which may well not be the real one, and another order would have others.", "The couplings are from the energies of collinear orders, with the relaxed crystal held. 19 runs were made, in cells of up to 28 atoms. The k-meshes have 36 to 75 points.", "The model leaves out anisotropy, which can hold a collinear order against a small gain.", "The Curie–Weiss temperature is much rougher than an ordering temperature, and can have the wrong sign where couplings compete.", "A coupling's neighbours are the number of such pairs that an atom of its first site has, on average.", "With the same couplings, quantum spins S would have mean-field and Curie–Weiss temperatures (S + 1)/S times as large as these classical ones.", "The values leave out spin–orbit coupling.", "The remaining notes are on the crystal's structure and ground state.", "r²SCAN can choose the wrong magnetic order, or give one to a crystal that really has none."], "caution": "Some of these results are doubtful; see the notes after them.", "values": {"neel_temperature_K": null, "mean_field_temperature_K": null, "curie_weiss_temperature_K": -276, "model_keeps_the_order": false, "magnon_bandwidth_meV": null, "mean_spins_with_what_they_induce_μB": {"Ag": 0.9}, "chief_couplings": [{"pair": "Ag–Ag", "distance_Å": 4.28, "neighbours": 2, "spins": "opposed", "J_meV": -2.7}, {"pair": "Ag–Ag", "distance_Å": 5.91, "neighbours": 4, "spins": "parallel", "J_meV": -3.2}, {"pair": "Ag–Ag", "distance_Å": 6.17, "neighbours": 2, "spins": "opposed", "J_meV": -5.2}, {"pair": "Ag–Ag", "distance_Å": 7.8, "neighbours": 2, "spins": "opposed", "J_meV": -18.8}, {"pair": "Ag–Ag", "distance_Å": 8.52, "neighbours": 2, "spins": "parallel", "J_meV": -2.6}]}, "structure": {"cell": {"a": 9.547, "b": 6.978, "c": 8.515, "beta": 116.9}, "sites": [["Ag", "4e", 0, 0.468, 0.25], ["Bi", "4a", 0, 0, 0], ["F", "4e", 0, 0.1184, 0.25], ["F", "8f", 0.0183, 0.3073, 0.9545], ["F", "8f", 0.2421, 0.4655, 0.3611]], "relaxed_in": "r²SCAN", "starting_structure": "a calculated one from the Alexandria database"}, "ground_state": {"method": "r²SCAN", "program": "dft", "energy_above_hull_meV_per_atom": 124, "magnetic_order": "antiferromagnetic"}, "notes_on_the_results": {"notes": ["They are fitted to E = −Σ J e·e over pairs of unit vectors, so a positive J favours parallel spins. There are 8 couplings, out to 8.5 Å, which take in those of longer bonds. Of the couplings, 3 are too small to tell from none, and taken as none. The fit has no separate term for 2 bonds within that reach, the shortest at 8.28 Å, so their couplings are either missing or taken in by others. The fit misses the energies by 2.2 meV per spin, where those energies span 56 meV per spin. With only 7 of the couplings it misses by 2.7, so the others may be standing in for something else, and the results are rough. Divalent silver is like divalent copper, for which KCuF₃ came out over four times too warm, and it has hardly been tested here.", "All of one atom's couplings add up to: Ag +35.8 meV. In such a sum each counts as positive where it favours this order. In the model, parallel spins lie 54 meV per spin above this order, with the structure held.", "Cooled in UppASD, the model ends in a spiral or canted state, 6.5 meV per spin below this order. That gain is 26.7% of the cooled state's energy. In that state the Ag–Ag pairs at 4.28 Å that are opposed in this order have a mean cosine of +0.04, and the Ag–Ag pairs at 5.91 Å that are parallel in this order have a mean cosine of −0.71.", "In a classical Monte Carlo (UppASD) the cooled state orders at 106 K, against 187 K in mean field. Since that state isn't the collinear order that was calculated, neither of its temperatures is given as a value.", "The remaining notes are on the crystal's structure and ground state.", "Another structure of this formula, one from Alexandria in space group C2/c too but with its atoms arranged differently, lies 65 meV per atom below the crystal.", "Against the structure on which the magnetic orders were first compared, the lowest one's relaxation shifts atoms by up to 0.07 Å.", "Without a U, the gap in r²SCAN of a compound with moments on an open d shell can be several times too narrow."]}, "run_times": {"this_property": ["r²SCAN single point, 2 runs (14 atoms, 75 k-points, spin-polarised): 24 to 37 s each on 4 vCPUs (AMD EPYC).", "r²SCAN single point, 17 runs (28 atoms, spin-polarised): from 11 s (36 k-points) to 58 s (45 k-points) on 16 vCPUs, summing to 5.9 min.", "UppASD, classical Heisenberg Monte Carlo temperature scan with the model's ground state (2 spins and 12 couplings per cell, supercells of some thousands of spins): 17 s on 16 vCPUs (Intel Xeon).", "Together these used 1.7 vCPU-hours."]}}